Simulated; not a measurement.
{"formula": "Ca11Al14O32", "space_group": "C2", "property": "electric field gradients and quadrupole couplings", "method": {"name": "r²SCAN", "program": "dft", "known_error": "In our tests on 74 crystals, 83 quadrupole couplings of various elements lay typically 10% from the measured ones, and within 25% four times in five, though small ones can be far off."}, "notes": ["The gradients are for atoms at rest. Vzz is the tensor's principal value of largest size. A coupling is the size of eQVzz/h, for the isotope's tabulated quadrupole moment Q (Stone, IAEA, INDC(NDS)-0833, 2021). A site's number counts its element's sites in the structure's order.", "The remaining notes are on the crystal's structure and ground state.", "The gap in r²SCAN is typically 20 to 30% too narrow, by our tests."], "caution": "Some of these results are doubtful; see the notes after them.", "values": {"sites": {"Ca1": {"Vzz_1e21_V_per_m2": -5.29, "asymmetry": 0.85, "isotope": "43Ca", "quadrupole_coupling_size_MHz": 5.22, "highest_NQR_line_MHz": 1.03}, "Ca2": {"Vzz_1e21_V_per_m2": 4.63, "asymmetry": 0.94, "isotope": "43Ca", "quadrupole_coupling_size_MHz": 4.57, "highest_NQR_line_MHz": 0.887}, "Ca3": {"Vzz_1e21_V_per_m2": -4.88, "asymmetry": 0.86, "isotope": "43Ca", "quadrupole_coupling_size_MHz": 4.82, "highest_NQR_line_MHz": 0.95}, "Ca4": {"Vzz_1e21_V_per_m2": -5.21, "asymmetry": 0.96, "isotope": "43Ca", "quadrupole_coupling_size_MHz": 5.14, "highest_NQR_line_MHz": 0.992}, "Ca5": {"Vzz_1e21_V_per_m2": -4.14, "asymmetry": 0.9, "isotope": "43Ca", "quadrupole_coupling_size_MHz": 4.08, "highest_NQR_line_MHz": 0.799}, "Ca6": {"Vzz_1e21_V_per_m2": 5.86, "asymmetry": 0.32, "isotope": "43Ca", "quadrupole_coupling_size_MHz": 5.78, "highest_NQR_line_MHz": 1.23}, "Ca7": {"Vzz_1e21_V_per_m2": -4.89, "asymmetry": 0.86, "isotope": "43Ca", "quadrupole_coupling_size_MHz": 4.83, "highest_NQR_line_MHz": 0.953}, "Al1": {"Vzz_1e21_V_per_m2": -1.22, "asymmetry": 0.61, "Vzz_axis": "along b", "isotope": "27Al", "quadrupole_coupling_size_MHz": 4.33, "highest_NQR_line_MHz": 1.22}, "Al2": {"Vzz_1e21_V_per_m2": -2.14, "asymmetry": 0.43, "Vzz_axis": "at 29° to its shortest bond (to O)", "isotope": "27Al", "quadrupole_coupling_size_MHz": 7.59, "highest_NQR_line_MHz": 2.2}, "Al3": {"Vzz_1e21_V_per_m2": -2.34, "asymmetry": 0.15, "Vzz_axis": "towards a neighbouring O", "isotope": "27Al", "quadrupole_coupling_size_MHz": 8.29, "highest_NQR_line_MHz": 2.48}, "Al4": {"Vzz_1e21_V_per_m2": 2.23, "asymmetry": 0.33, "Vzz_axis": "along a", "isotope": "27Al", "quadrupole_coupling_size_MHz": 7.9, "highest_NQR_line_MHz": 2.32}, "Al5": {"Vzz_1e21_V_per_m2": -1.53, "asymmetry": 0.37, "Vzz_axis": "at 21° to its shortest bond (to O)", "isotope": "27Al", "quadrupole_coupling_size_MHz": 5.42, "highest_NQR_line_MHz": 1.59}, "Al6": {"Vzz_1e21_V_per_m2": -3.68, "asymmetry": 0.09, "Vzz_axis": "towards a neighbouring O", "isotope": "27Al", "quadrupole_coupling_size_MHz": 13.1, "highest_NQR_line_MHz": 3.91}, "Al7": {"Vzz_1e21_V_per_m2": -2.79, "asymmetry": 0.06, "Vzz_axis": "towards a neighbouring O", "isotope": "27Al", "quadrupole_coupling_size_MHz": 9.88, "highest_NQR_line_MHz": 2.96}, "Al8": {"Vzz_1e21_V_per_m2": 0.85, "asymmetry": 0.96, "Vzz_axis": "at 73° to its shortest bond (to O)", "isotope": "27Al", "quadrupole_coupling_size_MHz": 3.02, "highest_NQR_line_MHz": 0.803}, "O1": {"Vzz_1e21_V_per_m2": 2.76, "asymmetry": 0.44, "isotope": "17O", "quadrupole_coupling_size_MHz": 1.71, "highest_NQR_line_MHz": 0.496}, "O2": {"Vzz_1e21_V_per_m2": 2.22, "asymmetry": 0.18, "isotope": "17O", "quadrupole_coupling_size_MHz": 1.37, "highest_NQR_line_MHz": 0.409}, "O3": {"Vzz_1e21_V_per_m2": 2.65, "asymmetry": 0.51, "isotope": "17O", "quadrupole_coupling_size_MHz": 1.64, "highest_NQR_line_MHz": 0.471}, "O4": {"Vzz_1e21_V_per_m2": 2.56, "asymmetry": 0.67, "isotope": "17O", "quadrupole_coupling_size_MHz": 1.59, "highest_NQR_line_MHz": 0.443}, "O5": {"Vzz_1e21_V_per_m2": 0.32, "asymmetry": 0.55, "isotope": "17O", "quadrupole_coupling_size_MHz": 0.198, "highest_NQR_line_MHz": 0.056}, "O6": {"Vzz_1e21_V_per_m2": -0.73, "asymmetry": 0.64, "isotope": "17O", "quadrupole_coupling_size_MHz": 0.452, "highest_NQR_line_MHz": 0.127}, "O7": {"Vzz_1e21_V_per_m2": 2.13, "asymmetry": 0.19, "isotope": "17O", "quadrupole_coupling_size_MHz": 1.32, "highest_NQR_line_MHz": 0.392}, "O8": {"Vzz_1e21_V_per_m2": 2.38, "asymmetry": 0.29, "isotope": "17O", "quadrupole_coupling_size_MHz": 1.47, "highest_NQR_line_MHz": 0.435}, "O9": {"Vzz_1e21_V_per_m2": 2.61, "asymmetry": 0.15, "isotope": "17O", "quadrupole_coupling_size_MHz": 1.61, "highest_NQR_line_MHz": 0.482}, "O10": {"Vzz_1e21_V_per_m2": 2.55, "asymmetry": 0.1, "isotope": "17O", "quadrupole_coupling_size_MHz": 1.58, "highest_NQR_line_MHz": 0.472}, "O11": {"Vzz_1e21_V_per_m2": 0.57, "asymmetry": 0.93, "isotope": "17O", "quadrupole_coupling_size_MHz": 0.35, "highest_NQR_line_MHz": 0.094}, "O12": {"Vzz_1e21_V_per_m2": 2.17, "asymmetry": 0.61, "isotope": "17O", "quadrupole_coupling_size_MHz": 1.34, "highest_NQR_line_MHz": 0.379}, "O13": {"Vzz_1e21_V_per_m2": 2.35, "asymmetry": 0.18, "isotope": "17O", "quadrupole_coupling_size_MHz": 1.46, "highest_NQR_line_MHz": 0.434}, "O14": {"Vzz_1e21_V_per_m2": 2.56, "asymmetry": 0.34, "isotope": "17O", "quadrupole_coupling_size_MHz": 1.59, "highest_NQR_line_MHz": 0.465}, "O15": {"Vzz_1e21_V_per_m2": 2.33, "asymmetry": 0.38, "isotope": "17O", "quadrupole_coupling_size_MHz": 1.44, "highest_NQR_line_MHz": 0.422}, "O16": {"Vzz_1e21_V_per_m2": 1.7, "asymmetry": 0.65, "isotope": "17O", "quadrupole_coupling_size_MHz": 1.05, "highest_NQR_line_MHz": 0.294}}}, "structure": {"cell": {"a": 16.972, "b": 11.986, "c": 11.945, "beta": 134.74}, "sites": [["Ca", "2a", 0, 0, 0], ["Ca", "2a", 0, 0.4742, 0], ["Ca", "2b", 0, 0.7275, 0.5], ["Ca", "4c", 0.1124, 0.8637, 0.8609], ["Ca", "4c", 0.1338, 0.3558, 0.3882], ["Ca", "4c", 0.2477, 0.1111, 0.6321], ["Ca", "4c", 0.2499, 0.6098, 0.8871], ["Al", "2a", 0, 0.7359, 0], ["Al", "2b", 0, 0.9886, 0.5], ["Al", "4c", 0.017, 0.5936, 0.2498], ["Al", "4c", 0.0176, 0.1269, 0.2868], ["Al", "4c", 0.1255, 0.3592, 0.8735], ["Al", "4c", 0.2263, 0.8772, 0.2124], ["Al", "4c", 0.2325, 0.8434, 0.7496], ["Al", "4c", 0.2492, 0.6098, 0.6251], ["O", "4c", 0.0325, 0.2602, 0.7382], ["O", "4c", 0.0434, 0.4652, 0.8492], ["O", "4c", 0.0556, 0.6449, 0.1548], ["O", "4c", 0.0622, 0.0582, 0.4525], ["O", "4c", 0.0644, 0.6787, 0.748], ["O", "4c", 0.0683, 0.0458, 0.8844], ["O", "4c", 0.0948, 0.8274, 0.034], ["O", "4c", 0.1008, 0.8968, 0.6555], ["O", "4c", 0.1475, 0.5534, 0.436], ["O", "4c", 0.1497, 0.1633, 0.3613], ["O", "4c", 0.1805, 0.4235, 0.2456], ["O", "4c", 0.1918, 0.0145, 0.2232], ["O", "4c", 0.1926, 0.7106, 0.6571], ["O", "4c", 0.2148, 0.4128, 0.8607], ["O", "4c", 0.2174, 0.3052, 0.0659], ["O", "4c", 0.2189, 0.2957, 0.6302]], "relaxed_in": "r²SCAN", "starting_structure": "a calculated one from the Materials Project"}, "ground_state": {"method": "r²SCAN", "program": "dft", "energy_above_hull_meV_per_atom": 14, "magnetic_order": "none"}, "notes_on_the_results": {"notes": ["By Löwdin's projections, Al3's p orbital along the axis of Vzz holds 0.44 electrons, and the two across it 0.41 each on average; Al6's p orbital along the axis of Vzz holds 0.44 electrons, and the two across it 0.40 each on average; Al7's p orbital along the axis of Vzz holds 0.44 electrons, and the two across it 0.41 each on average. These counts move charge from anions to cations, so they compare only between sites with like neighbours, and to about 0.03 electron. In our tests an imbalance of under 0.2 electron followed the gradient poorly.", "Where the asymmetry is near 1, Vzz's sign and axis say little."]}, "run_times": {"this_property": ["r²SCAN single point with electric field gradients (57 atoms, 60 k-points): 40 s on 16 vCPUs (AMD EPYC).", "r²SCAN single point (57 atoms, 60 k-points): 47 s on 16 vCPUs (AMD EPYC).", "Together these used 23 vCPU-minutes."]}}